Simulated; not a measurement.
{"formula": "EuOs4Sb12", "space_group": "Im-3", "property": "the elastic constants, and the bulk, shear and Young's moduli, in a hybrid", "method": {"name": "small strains in a hybrid, starting from the crystal as relaxed in r²SCANh", "program": "dft", "run_in": "r²SCANh", "as_run": ["The DFT code strained the relaxed crystal in r²SCANh. Its stresses aren't corrected for its coarse k-mesh, since r²SCAN may not hold this insulator's state."], "in_general": "The crystal is strained slightly along each independent direction, in the hybrid that relaxed it and its own magnetic order. Each cell's atoms are relaxed on a coarse k-mesh, and r²SCAN's change of stress on a fine one corrects for that, except in a magnetic or correlated insulator, or where a strain nearly closes r²SCAN's gap. The moduli are Hill's means at 0 K. The DFT code relaxes the crystal and each strained cell's atoms, and gives the stresses. Our own scripts combine them and fit the constants."}, "notes": ["The DFT code strained the relaxed crystal in r²SCANh. Its stresses aren't corrected for its coarse k-mesh, since r²SCAN may not hold this insulator's state."], "structure": {"cell": {"a": 9.332}, "sites": [["Eu", "2a", 0, 0, 0], ["Os", "8c", 0.25, 0.25, 0.25], ["Sb", "24g", 0, 0.1574, 0.3428]], "relaxed_in": "r²SCANh", "starting_structure": "a calculated one from the Materials Project"}, "values": {"bulk_modulus_in_GPa": 115, "shear_modulus_in_GPa": 65, "Young's_modulus_in_GPa": 164}, "notes_on_the_results": {"notes": ["Elastic constants in GPa (atoms relaxed under strains of about 1%): C₁₁ = 234, C₁₂ = 55.2, C₄₄ = 52.5.", "A polycrystal, by Hill's mean: bulk modulus 115 GPa, shear modulus 65.0 GPa, Young's modulus 164 GPa, Poisson's ratio 0.26."]}, "run_times": {"this_calculation": ["r²SCANh relaxation in a fixed cell for the elastic constants, 3 runs (34 atoms, 4 k-points, spin-polarised): from 50 s (3 steps) to 2.3 min (5 steps) on 32 vCPUs (AMD EPYC), summing to 5.1 min."]}}